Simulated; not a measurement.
{"formula": "BeSO4", "space_group": "I-4", "property": "relaxed structure and ground state", "method": {"name": "vdW-DF3-opt2", "program": "VASP 6.6.1", "in_general": "The crystal is relaxed with density functional theory in VASP, a plane-wave PAW code, using vdW-DF3-opt2, a nonlocal van der Waals functional, with spin. DFT starts from a learned potential's guess (PET-MAD or PET-OMat) where that lies near the starting structure, and from the starting structure too where the guess goes far. A few collinear magnetic orders are tried wherever a moment survives, and the relaxation keeps the starting symmetry unless such an order lowers it. All this is at 0 K, for perfectly ordered crystals, without zero-point energy, spin–orbit coupling or a Hubbard U. VASP gives the energies, forces and stresses, and our own optimiser moves the atoms and the cell, with the stress corrected for the finite cutoff."}, "values": {"volume_Å3_per_atom": 11.48, "density_g_per_cm3": 2.53, "formation_energy_eV_per_atom": -1.937, "band_gap_eV": 6.86, "least_direct_gap_eV": 7.15, "magnetic_order": "none"}, "structure": {"cell": {"a": 4.454, "c": 6.941}, "sites": [["Be", "2a", 0, 0, 0], ["S", "2c", 0, 0.5, 0.25], ["O", "8g", 0.1469, 0.2664, 0.1297]], "relaxed_in": "vdW-DF3-opt2", "starting_structure": "a measured one from the Crystallography Open Database", "before_relaxation": {"space_group": "I-4", "cell": {"a": 4.49, "c": 6.9}, "sites": [["Be", "2a", 0, 0, 0], ["S", "2c", 0, 0.5, 0.25], ["O", "8g", 0.128, 0.266, 0.12]]}}, "measured": ["Measured at an unlisted temperature: a = 4.490 Å and c = 6.900 Å (Tschermaks Mineralogische und Petrographische Mitteilungen 5, 227, 1955; COD 1528540). The relaxed volume is 1.0% smaller. In the measured cell, the relaxed fractional coordinates put every atom within 0.11 Å of its measured place. One Be atom's 4 nearest O in the measured crystal lie at a mean of 1.56 Å, and in the relaxed one the same atoms lie at a mean of 1.63 Å. Either the calculation or the measurement may be at fault, since published coordinates are often much less sure than the cell."], "notes_on_the_results": {"notes": ["Relaxed BeSO₄: space group I-4, 6 atoms in the primitive cell, 11.48 Å³ per atom, 2.53 g/cm³", "Neighbours: Be has 4 O at 1.63 Å [BeO₄ tetrahedron]. S has 4 O at 1.49 Å. O has 1 S at 1.49 Å and 1 Be at 1.63 Å.", "Formation energy: −1.937 eV per atom, from hcp Be (space group P6_3/mmc), orthorhombic S₈ (space group Fddd) and O₂ molecules.", "Magnetism: no moments survive from a start with parallel spins.", "Band gap (vdW-DF3-opt2): 6.86 eV, indirect, from the zone-boundary point k = (0.5, 0, 0.5) to Γ. The least direct gap is 7.15 eV, at Γ. Here k is in the reciprocal axes of the conventional cell."]}, "run_times": {"this_calculation": ["VASP, vdW-DF3-opt2 single point, 2 runs (6 atoms): 24 s (300 k-points) and 59 s (4×4×4 k-mesh, spin-polarised, light settings) on 16 vCPUs (AMD EPYC).", "The learned potential PET-OMat, finite-difference Hessian to precondition DFT's relaxation (6 atoms): 9 s on 4 vCPUs (AMD EPYC).", "VASP, vdW-DF3-opt2 relaxation (6 atoms, 4×4×4 k-mesh, 3 steps): 36 s on 16 vCPUs (AMD EPYC).", "VASP, vdW-DF3-opt2 single point with band energies (6 atoms, 5×5×5 k-mesh, bands at 169 k-points): 45 s on 16 vCPUs (AMD EPYC).", "Together these used 44 vCPU-minutes."]}}